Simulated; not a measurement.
{"material": "HfO2 with Sc on 6.25% of the cation sites and compensating vacancies on 1.56% of the O sites, as a (111) film at -2% biaxial strain", "series": ["Fluorite oxides with 2 Sc on cation sites and 1 anion vacancy, in a cell of 32 formula units, as a (111) film at -2% strain: the host changes", "HfO2 with 2 X on cation sites and 1 anion vacancy, in a cell of 32 formula units, as a (111) film at -2% strain: the element X changes", "HfO2 with 2 Sc on cation sites and 1 anion vacancy, in a cell of 32 formula units, as a (111) film: the strain changes", "HfO2 with 2n Sc on cation sites and n anion vacancies, in a cell of 32 formula units, as a (111) film at -2% strain: the number n changes"], "method": "Plane-wave PAW DFT in our DFT code, with static nuclei, in a neutral periodic cell of 32 formula units, Hf30Sc2O63. Structures were searched with the learned potential PET-MAD, which also proposed the steps, and relaxed on r²SCAN+rVV10's forces at the k-point (¼, ¼, ¼). Values in r²SCAN, PBEsol and LDA are each relaxed again in that functional, on its own lattice, and HSE06's are single points on the r²SCAN+rVV10 structures. Energies, gaps and charges are taken on four k-points that include Γ, after a search for lower electronic states, which also tries spin in the main method, and in the others if the gap is narrow. A gap is between the last filled and the first empty level there, a defect's included. The smooth cutoff is centred at 570 eV, or 510 eV in HSE06. The film is a bulk cell with no surfaces, whose plane is held at this strain from the same composition's stress-free polar phase (positive is tensile). It can stretch and shear out of that plane. The polar phase's long axis is a, its polar and spacer layers alternate along b, and its polar axis is c. Space groups are those of the pure oxides. The starting state was tested for a plateau by relaxing its atoms further, towards 0.001 eV/Å, and then its cell if they moved, and any fall of over 0.5 meV per formula unit was kept. The reversed states and any minimum on a route weren't tested so. The cations are in one fixed quasi-random arrangement. Coordinations are Hoppe's effective ones, with their weighted bond lengths. The dopants' and vacancies' sites aren't searched again in the reversed state, so it can differ in energy. Uniform reversal is a climbing elastic band on which the rows of anions along c are held in step, as is the ions' net shift along a and b. The atoms are otherwise free. A barrier is its top over the starting state. That top wasn't tested for a second unstable direction, so a lower way may lie beside it. The polarisation is half the charge that a reversal moves along c, by Berry phases. Those phases, and the images' and the reversed state's energies, are at (¼, ¼, ¼). The steepest slope is the field along c at which the band's own path would run downhill throughout. Nothing is relaxed in a field, so it only estimates the intrinsic coercive field. Real films switch by nuclei and moving walls, at lower fields. The free path holds no atoms, and its barrier depends on the cell's size. It was searched with PET-MAD, on which its way between the saddles rests. The other methods have only the saddle that is highest in the main one.", "known_errors": ["The checks against measurements give mean differences, for r²SCAN+rVV10 unless another method is named. Our marks were set beforehand. A value's is in brackets, and changes between compositions or stresses have to be within 50% of their size, with 80% going the right way.", "The polarisation by the tetragonal route, against spontaneous ones inferred from Y-doped HfO2 films: 12% off on 3 values (mark 20%). This met our marks.", "That polarisation, against √3 times the remanent one of (111) HfO2 films with Ce, Y or Zr: 2.1 times as large on 5 values (mark 20%); the changes are 46% off; 2 of 2 go the right way. This missed our marks. A remanent value counts only the part of a film that is polar and switches.", "The steepest slope of a uniform reversal's energy against its polarisation, on the route where it's least, against the coercive fields along c of (111) HfO2 films with Ce, Y or Zr: 7.7 times as large on 5 values (mark 50%). This missed our marks. Films switch by nuclei and moving walls.", "Barriers have no measured values. Other dopants weren't checked, nor the effects of vacancies or strain.", "VASP's r²SCAN+rVV10 differs by 4% on 22 barriers (of 74 meV per formula unit on average).", "In undoped crystals, on 24 barriers (of 106 meV per formula unit on average), the differences from the RPA are 5% for r²SCAN+rVV10, 7% for r²SCAN, 5% for PBEsol, 9% for LDA and 12% for HSE06.", "The free path is searched twice, the second time harder, and the lower sound one is kept. ", "Our DFT code warns that the Berry phases' mesh is coarse, but 2×2×4 k-points changed 15 polarisations by 0.3% at most.", "Another quasi-random arrangement of the dopants changed 48 uniform barriers by 11% on average, and 37 meV per formula unit at most."], "starting_state": {"r²SCAN+rVV10": {"a_b_c_A": [5.175, 4.979, 5.032], "angles_deg": [88.4, 88.5, 88.7], "volume_per_cation_site_A3": 32.38, "by_element": {"Sc": {"coordination": 6.3, "bond_A": 2.121, "bader_charge_e": 2.11}, "Hf": {"coordination": 6.7, "bond_A": 2.114, "bader_charge_e": 2.72}, "O": {"coordination": 3.4, "bond_A": 2.113, "bader_charge_e": -1.36}}, "mean_anion_shifts_from_fluorite_A": {"tetragonal_along_a": 0.333, "polar_along_c": 0.283, "antipolar_along_c": 0.282}, "mean_stress_in_the_plane_GPa": -8.5}, "gap_eV": {"r²SCAN+rVV10": 3.85, "HSE06": 5.01}}, "uniform_reversal": {"by the tetragonal structure": {"motion": "The threefold oxygens go back through their fluorite sites, and the same layers end polar.", "barrier_meV_per_formula_unit": {"r²SCAN+rVV10": 55.5, "r²SCAN": 54.4, "PBEsol": 51.2, "LDA": 49.5, "HSE06": 45.4}, "polarisation_uC_per_cm2": {"r²SCAN+rVV10": 53.6, "r²SCAN": 51.9, "PBEsol": 53.9, "LDA": 56.0}, "steepest_slope_as_a_field_there_and_back_MV_per_cm": {"r²SCAN+rVV10": [14.3, 12.4], "r²SCAN": [13.6, 11.6], "PBEsol": [13.4, 11.4], "LDA": [13.6, 12.0]}, "reversed_state's_energy_meV_per_formula_unit": {"r²SCAN+rVV10": 3.0, "r²SCAN": 2.9, "PBEsol": 2.6, "LDA": 2.5}, "r²SCAN+rVV10": {"tetragonal_minimum": "none, so the band may pass by other structures", "polarisation_normal_to_the_film_uC_per_cm2": 31.9, "anions'_mean_travel_against_the_cations_A": 0.563, "effective_charge_of_an_anion_over_that_travel_e": -1.95, "images": {"charge_switched_uC_per_cm2": [0.0, 6.2, 13.1, 21.2, 31.0, 41.7, 53.2, 64.1, 78.6, 85.7, 93.3, 100.4, 107.1], "energy_meV_per_formula_unit": [0.0, 7.8, 26.7, 47.0, 55.6, 49.0, 41.9, 43.0, 47.5, 42.9, 27.7, 10.5, 3.0], "largest_force_left_eV_per_A": 0.07}}, "top": {"r²SCAN+rVV10": {"a_b_c_A": [5.176, 5.017, 5.044], "angles_deg": [87.9, 88.4, 88.3], "volume_per_cation_site_A3": 32.7, "by_element": {"Sc": {"coordination": 6.0, "bond_A": 2.123, "bader_charge_e": 2.12}, "Hf": {"coordination": 6.4, "bond_A": 2.117, "bader_charge_e": 2.73}, "O": {"coordination": 3.3, "bond_A": 2.118, "bader_charge_e": -1.37}}, "mean_anion_shifts_from_fluorite_A": {"tetragonal_along_a": 0.272, "polar_along_c": 0.112, "antipolar_along_c": 0.084}, "mean_stress_in_the_plane_GPa": -5.3}, "gap_eV": {"r²SCAN+rVV10": 4.4, "HSE06": 5.54}}}, "with the layers changing roles": {"motion": "The spacer layers turn polar as the polar ones turn into spacers. Halfway is the Pbcn structure, or the tetragonal one where the antipolar shift vanishes.", "barrier_meV_per_formula_unit": {"r²SCAN+rVV10": 66.0, "r²SCAN": 63.9, "PBEsol": 61.5, "LDA": 61.4, "HSE06": 56.4}, "polarisation_uC_per_cm2": {"r²SCAN+rVV10": 54.9, "r²SCAN": 53.2, "PBEsol": 55.3, "LDA": 57.5}, "steepest_slope_as_a_field_there_and_back_MV_per_cm": {"r²SCAN+rVV10": [14.0, 12.9], "r²SCAN": [13.1, 12.2], "PBEsol": [13.4, 11.7], "LDA": [13.3, 11.9]}, "reversed_state's_energy_meV_per_formula_unit": {"r²SCAN+rVV10": 15.4, "r²SCAN": 16.0, "PBEsol": 16.9, "LDA": 18.0}, "antipolar_shift_near_halfway_A": {"r²SCAN+rVV10": 0.0, "r²SCAN": 0.0, "PBEsol": 0.0, "LDA": 0.01}, "r²SCAN+rVV10": {"polarisation_normal_to_the_film_uC_per_cm2": 32.7, "anions'_mean_travel_against_the_cations_A": 0.576, "effective_charge_of_an_anion_over_that_travel_e": -1.95, "images": {"charge_switched_uC_per_cm2": [0.0, 7.6, 15.3, 23.2, 31.0, 40.9, 50.2, 58.8, 68.5, 79.0, 90.4, 100.5, 109.8], "energy_meV_per_formula_unit": [0.0, 11.3, 32.6, 49.1, 54.2, 49.0, 42.6, 45.4, 58.5, 66.2, 55.0, 30.3, 15.4], "largest_force_left_eV_per_A": 0.06}}, "top": {"r²SCAN+rVV10": {"a_b_c_A": [5.177, 5.022, 5.033], "angles_deg": [87.9, 88.5, 88.2], "volume_per_cation_site_A3": 32.66, "by_element": {"Sc": {"coordination": 6.1, "bond_A": 2.122, "bader_charge_e": 2.12}, "Hf": {"coordination": 6.4, "bond_A": 2.113, "bader_charge_e": 2.73}, "O": {"coordination": 3.3, "bond_A": 2.115, "bader_charge_e": -1.37}}, "mean_anion_shifts_from_fluorite_A": {"tetragonal_along_a": 0.278, "polar_along_c": -0.124, "antipolar_along_c": 0.105}, "mean_stress_in_the_plane_GPa": -6.4}, "gap_eV": {"r²SCAN+rVV10": 4.4, "HSE06": 5.55}}}, "across the cation planes": {"motion": "The threefold oxygens go on through a plane of cations, by the Pbcm structure. That moves charge the opposite way to the other two routes.", "barrier_meV_per_formula_unit": {"r²SCAN+rVV10": 149.7, "r²SCAN": 163.1, "PBEsol": 147.7, "LDA": 142.3, "HSE06": 173.5}, "polarisation_uC_per_cm2": {"r²SCAN+rVV10": 66.5, "r²SCAN": 67.5, "PBEsol": 66.2, "LDA": 66.1}, "steepest_slope_as_a_field_there_and_back_MV_per_cm": {"r²SCAN+rVV10": [19.3, 19.0], "r²SCAN": [19.7, 20.8], "PBEsol": [19.1, 20.4], "LDA": [20.2, 21.6]}, "reversed_state's_energy_meV_per_formula_unit": {"r²SCAN+rVV10": 7.6, "r²SCAN": 7.5, "PBEsol": 7.6, "LDA": 7.9}, "r²SCAN+rVV10": {"polarisation_normal_to_the_film_uC_per_cm2": 39.6, "anions'_mean_travel_against_the_cations_A": 0.675, "effective_charge_of_an_anion_over_that_travel_e": -2.03, "images": {"charge_switched_uC_per_cm2": [0.0, 7.2, 17.8, 31.5, 46.2, 60.9, 83.2, 102.0, 116.6, 126.2, 133.1], "energy_meV_per_formula_unit": [0.0, 8.7, 43.1, 95.5, 136.4, 149.6, 143.9, 95.1, 39.8, 14.1, 7.6], "largest_force_left_eV_per_A": 0.04}}, "top": {"r²SCAN+rVV10": {"a_b_c_A": [5.176, 4.937, 4.994], "angles_deg": [89.3, 88.9, 89.1], "volume_per_cation_site_A3": 31.89, "by_element": {"Sc": {"coordination": 5.8, "bond_A": 2.107, "bader_charge_e": 2.1}, "Hf": {"coordination": 6.4, "bond_A": 2.114, "bader_charge_e": 2.71}, "O": {"coordination": 3.2, "bond_A": 2.107, "bader_charge_e": -1.36}}, "mean_anion_shifts_from_fluorite_A": {"tetragonal_along_a": 0.384, "polar_along_c": 0.588, "antipolar_along_c": 0.593}, "mean_stress_in_the_plane_GPa": -5.1}, "gap_eV": {"r²SCAN+rVV10": 3.46, "HSE06": 4.61}}}}, "easiest_uniform_route": {"r²SCAN+rVV10": "by the tetragonal structure", "r²SCAN": "by the tetragonal structure", "PBEsol": "by the tetragonal structure", "LDA": "by the tetragonal structure", "HSE06": "by the tetragonal structure"}, "lowest_free_path_found": {"search": "PET-MAD relaxed 14 paths, towards 3 reversed states. The one that was kept, by its r²SCAN+rVV10 top, began as the route across the cation planes, taken by single rows of oxygen. It has 7 high summits in PET-MAD, of which r²SCAN+rVV10 refined 1.", "barrier_meV_per_formula_unit": {"r²SCAN+rVV10": 33.4, "r²SCAN": 33.6, "PBEsol": 30.6, "LDA": 32.6, "HSE06": 32.8}, "PET-MAD": {"deepest_well_on_the_way_under_both_polar_states_meV_per_formula_unit": 20}, "r²SCAN+rVV10": {"barrier_eV_per_cell": 1.07, "barrier_over_the_lowest_uniform_one": 0.6, "rows_of_oxygen_at_the_top": {"under a fifth of the way": 4, "on their way": 4, "over four fifths of the way": 0}}, "top": {"r²SCAN+rVV10": {"a_b_c_A": [5.148, 5.005, 5.075], "angles_deg": [87.7, 88.3, 88.7], "volume_per_cation_site_A3": 32.65, "by_element": {"Sc": {"coordination": 6.2, "bond_A": 2.12, "bader_charge_e": 2.1}, "Hf": {"coordination": 6.6, "bond_A": 2.115, "bader_charge_e": 2.72}, "O": {"coordination": 3.4, "bond_A": 2.112, "bader_charge_e": -1.36}}, "mean_anion_shifts_from_fluorite_A": {"tetragonal_along_a": 0.327, "polar_along_c": 0.412, "antipolar_along_c": 0.414}, "mean_stress_in_the_plane_GPa": -5.4}, "gap_eV": {"r²SCAN+rVV10": 3.85, "HSE06": 4.99}}}, "changes": {"from": "HfO2 with Sc on 6.25% of the cation sites and compensating vacancies on 1.56% of the O sites, as a (111) film at 0% biaxial strain", "the barrier to uniform reversal by the tetragonal structure, in meV per formula unit": {"r²SCAN+rVV10": -12.0, "r²SCAN": -13.7, "PBEsol": -12.2, "LDA": -11.2, "HSE06": -18.3, "methods_agree_on_the_sign": "yes"}, "the barrier to uniform reversal with the layers changing roles, in meV per formula unit": {"r²SCAN+rVV10": -3.9, "r²SCAN": -5.6, "PBEsol": -3.8, "HSE06": -10.1, "methods_agree_on_the_sign": "yes"}, "the barrier to uniform reversal across the cation planes, in meV per formula unit": {"r²SCAN+rVV10": -18.7, "r²SCAN": -15.5, "PBEsol": -19.9, "LDA": -25.2, "HSE06": -19.8, "methods_agree_on_the_sign": "yes"}, "the barrier on the lowest free path found, in meV per formula unit": {"r²SCAN+rVV10": -10.7, "r²SCAN": -9.0, "PBEsol": -9.1, "LDA": -10.2, "HSE06": -7.4, "methods_agree_on_the_sign": "yes"}, "the polarisation that reverses by the tetragonal structure, in μC/cm²": {"r²SCAN+rVV10": 3.3, "r²SCAN": 3.2, "PBEsol": 3.1, "LDA": 3.1, "methods_agree_on_the_sign": "yes"}, "the polarisation that reverses across the cation planes, in μC/cm²": {"r²SCAN+rVV10": -1.0, "r²SCAN": -1.0, "PBEsol": -1.0, "LDA": -0.9, "methods_agree_on_the_sign": "yes"}}, "r²SCAN+rVV10_structure_at_the_top_by_the_tetragonal_structure": {"cell_A": [[10.348, 0.195, 0.177], [0.109, 10.032, 0.177], [0.109, 0.195, 10.085]], "fractional_positions": {"Sc": "0.0101 0.9969 0.0117; 0.2366 0.5194 0.2791", "Hf": "0.0057 0.0022 0.5078; 0.9902 0.2416 0.2526; 0.9930 0.2482 0.7591; 0.0129 0.5003 0.0113; 0.0015 0.4997 0.5083; 0.9900 0.7410 0.2531; 0.9939 0.7501 0.7606; 0.2461 0.0081 0.2633; 0.2435 0.0067 0.7592; 0.2426 0.2378 0.0019; 0.2570 0.2521 0.5107; 0.2433 0.5123 0.7603; 0.2534 0.7518 0.0192; 0.2584 0.7536 0.5141; 0.5040 0.0023 0.0120; 0.5049 0.9950 0.5130; 0.5038 0.2397 0.2699; 0.4912 0.2474 0.7623; 0.5085 0.5089 0.0048; 0.5004 0.4985 0.5076; 0.4918 0.7416 0.2570; 0.4919 0.7464 0.7577; 0.7480 0.0018 0.2610; 0.7488 0.0087 0.7655; 0.7593 0.2465 0.0104; 0.7605 0.2479 0.5145; 0.7425 0.5054 0.2651; 0.7476 0.5097 0.7618; 0.7598 0.7503 0.0098; 0.7612 0.7535 0.5176", "O": "0.1398 0.1211 0.1355; 0.1055 0.1394 0.3864; 0.1444 0.1380 0.6363; 0.1096 0.1379 0.8868; 0.1135 0.3704 0.1479; 0.1543 0.3932 0.4123; 0.0887 0.3957 0.6604; 0.1609 0.3911 0.9008; 0.1375 0.6258 0.1377; 0.1028 0.6401 0.3926; 0.1449 0.6410 0.6409; 0.1058 0.6355 0.8904; 0.0997 0.8755 0.1550; 0.1639 0.8975 0.4106; 0.0945 0.8931 0.6575; 0.1626 0.8872 0.9022; 0.3880 0.1482 0.1381; 0.3568 0.1180 0.3897; 0.3981 0.1217 0.6385; 0.3547 0.1120 0.8872; 0.4009 0.3686 0.3918; 0.3401 0.3659 0.6564; 0.4078 0.3562 0.9301; 0.3896 0.6119 0.1404; 0.3531 0.6239 0.3923; 0.3958 0.6196 0.6386; 0.3552 0.6180 0.8881; 0.3465 0.8728 0.1514; 0.4135 0.8632 0.4036; 0.3470 0.8691 0.6517; 0.4154 0.8594 0.9091; 0.6436 0.1335 0.1402; 0.6093 0.1254 0.3924; 0.6451 0.1359 0.6417; 0.6046 0.1389 0.8917; 0.5710 0.3917 0.1588; 0.6517 0.3776 0.4022; 0.5886 0.3906 0.6585; 0.6615 0.3939 0.9081; 0.6423 0.6332 0.1379; 0.6011 0.6263 0.3873; 0.6445 0.6336 0.6378; 0.6102 0.6423 0.8880; 0.5909 0.8900 0.1584; 0.6608 0.8832 0.4043; 0.5982 0.8857 0.6560; 0.6598 0.8965 0.9102; 0.8930 0.1129 0.1399; 0.8547 0.1158 0.3904; 0.8977 0.1225 0.6386; 0.8551 0.1216 0.8857; 0.8356 0.3590 0.1578; 0.9080 0.3638 0.4007; 0.8411 0.3685 0.6517; 0.9138 0.3617 0.9100; 0.8926 0.6091 0.1393; 0.8490 0.6170 0.3898; 0.8971 0.6233 0.6396; 0.8570 0.6166 0.8884; 0.8389 0.8549 0.1588; 0.9155 0.8620 0.4046; 0.8457 0.8706 0.6528; 0.9084 0.8628 0.9056"}}, "run_times": ["tighter r²SCAN+rVV10 relaxations of the phases in our DFT code, 6 runs (95 atoms): 60 to 164 s each on 8 vCPUs (AMD EPYC 9755, Intel Xeon).", "one route's r²SCAN+rVV10 relaxations and elastic bands in our DFT code, with starts and steps from PET-MAD, 3 runs (95 atoms): 1,156 to 1,694 s each on 8 vCPUs (AMD EPYC 9755).", "a search for paths with PET-MAD, and its r²SCAN+rVV10 saddles in our DFT code, 2 runs (95 atoms): 1,554 to 1,961 s each on 16 vCPUs (AMD EPYC 9755).", "r²SCAN+rVV10 single points in our DFT code, with a search for lower electronic states and Bader charges (95 atoms): 2,189 s on 8 vCPUs (AMD EPYC 9755).", "the phases, bands and saddle relaxed again in r²SCAN, in our DFT code, with steps from PET-MAD (95 atoms): 3,149 s on 8 vCPUs (AMD EPYC 9755).", "tighter r²SCAN relaxations of the phases in our DFT code (95 atoms): 309 s on 8 vCPUs (AMD EPYC 9755).", "r²SCAN single points in our DFT code, with a search for lower electronic states (95 atoms): 982 s on 8 vCPUs (AMD EPYC 9755).", "the phases, bands and saddle relaxed again in PBEsol, in our DFT code, with steps from PET-MAD (95 atoms): 1,264 s on 8 vCPUs (AMD EPYC 9755).", "tighter PBEsol relaxations of the phases in our DFT code (95 atoms): 225 s on 8 vCPUs (AMD EPYC 9755).", "PBEsol single points in our DFT code, with a search for lower electronic states (95 atoms): 206 s on 8 vCPUs (AMD EPYC 9755).", "the phases, bands and saddle relaxed again in LDA, in our DFT code, with steps from PET-MAD (95 atoms): 1,732 s on 8 vCPUs (AMD EPYC 9755).", "tighter LDA relaxations of the phases in our DFT code (95 atoms): 194 s on 8 vCPUs (AMD EPYC 9755).", "LDA single points in our DFT code, with a search for lower electronic states (95 atoms): 230 s on 8 vCPUs (AMD EPYC 9755).", "HSE06 single points in our DFT code, with a search for lower electronic states (95 atoms): 79 s on one H100.", "r²SCAN+rVV10 single points in our DFT code, with a search for lower electronic states and Berry phases (95 atoms): 2,831 s on 8 vCPUs (AMD EPYC 9755).", "r²SCAN single points in our DFT code, with a search for lower electronic states and Berry phases (95 atoms): 2,608 s on 8 vCPUs (AMD EPYC 9755).", "PBEsol single points in our DFT code, with a search for lower electronic states and Berry phases (95 atoms): 691 s on 8 vCPUs (AMD EPYC 9755).", "LDA single points in our DFT code, with a search for lower electronic states and Berry phases (95 atoms): 584 s on 8 vCPUs (AMD EPYC 9755)."]}